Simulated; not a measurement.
{"formula": "KYMgCl6", "space_group": "P-31c", "property": "electric field gradients and quadrupole couplings", "method": {"name": "r²SCAN+rVV10", "program": "dft", "known_error": "In our tests on 74 crystals, 83 quadrupole couplings of various elements lay typically 10% from the measured ones, and within 25% four times in five, though small ones can be far off."}, "notes": ["The gradients are for atoms at rest. Vzz is the tensor's principal value of largest size. A coupling is the size of eQVzz/h, for the isotope's tabulated quadrupole moment Q (Stone, IAEA, INDC(NDS)-0833, 2021).", "The remaining notes are on the crystal's structure and ground state.", "The gap of a halide in r²SCAN+rVV10 is typically 25 to 35% too narrow, by our tests."], "values": {"sites": {"K": {"Vzz_1e21_V_per_m2": -0.36, "asymmetry": 0.0, "isotope": "39K", "quadrupole_coupling_size_MHz": 0.52, "highest_NQR_line_MHz": 0.26}, "Y": {"Vzz_1e21_V_per_m2": 1.46, "asymmetry": 0.0}, "Mg": {"Vzz_1e21_V_per_m2": -0.089, "asymmetry": 0.0, "isotope": "25Mg", "quadrupole_coupling_size_MHz": 0.426, "highest_NQR_line_MHz": 0.128}, "Cl": {"Vzz_1e21_V_per_m2": -4.32, "asymmetry": 0.41, "Vzz_axis": "at 89° to its shortest bond (to Mg)", "isotope": "35Cl", "quadrupole_coupling_size_MHz": 8.54, "highest_NQR_line_MHz": 4.39}}}, "structure": {"cell": {"a": 6.694, "c": 13.178}, "sites": [["K", "2b", 0, 0, 0], ["Y", "2c", "1/3", "2/3", 0.25], ["Mg", "2d", "2/3", "1/3", 0.25], ["Cl", "12i", 0.0147, 0.3776, 0.6392]], "relaxed_in": "r²SCAN+rVV10", "starting_structure": "a calculated one from the Alexandria database"}, "ground_state": {"method": "r²SCAN+rVV10", "program": "dft", "energy_above_hull_meV_per_atom": 19, "magnetic_order": "none"}, "notes_on_the_results": {"notes": ["By Löwdin's projections, Cl's p orbital along the axis of Vzz holds 1.92 electrons, and the two across it 1.85 each on average. These counts move charge from anions to cations, so they compare only between sites with like neighbours, and to about 0.03 electron. In our tests an imbalance of under 0.2 electron followed the gradient poorly."]}, "run_times": {"this_property": ["r²SCAN+rVV10 single point with electric field gradients (18 atoms, 108 k-points): 8 s on 16 vCPUs (Intel Xeon).", "r²SCAN+rVV10 single point (18 atoms, 108 k-points): 13 s on 16 vCPUs (Intel Xeon).", "Together these used 5.6 vCPU-minutes."]}}